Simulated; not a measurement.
{"formula": "CsY(SO4)2", "space_group": "P-3", "property": "effective masses", "method": {"name": "r²SCAN without spin–orbit coupling or phonons, as the bare bands' conductivity masses, averaged over each edge's carriers at 300 K", "program": "The DFT code and BoltzTraP2 26.3.1", "known_error": "We have no test on bands as narrow as its holes', whose masses depend strongly on the functional, and whose real carriers often hop as small polarons, while in our tests the electrons' masses of 12 semiconductors were 8% off HSE06's."}, "notes": ["A carrier's mass is the harmonic mean over directions.", "The distance to the next band is the least at one k-point, among the states within 0.1 eV of the edge.", "A density-of-states mass gives the effective density of states at 300 K, and can lie under the conductivity mass where a band isn't parabolic.", "The remaining notes are on the crystal's structure and ground state.", "The gap in r²SCAN is typically 20 to 30% too narrow, by our tests."], "caution": "The crystal's structure or ground state is in some doubt; see the notes after the results.", "structure": {"cell": {"a": 5.319, "c": 8.727}, "sites": [["Cs", "1a", 0, 0, 0], ["Y", "1b", 0, 0, 0.5], ["S", "2d", "1/3", "2/3", 0.2849], ["O", "2d", "1/3", "2/3", 0.1189], ["O", "6g", 0.114, 0.3771, 0.3452]], "relaxed_in": "r²SCAN", "starting_structure": "a calculated one, made by putting other elements into a structure from the Materials Project or the Crystallography Open Database and relaxing it with the learned potential PET-OMat"}, "values": {"electron_mass_mₑ": 1.9, "electron_masses_by_direction_mₑ": {"in the ab plane": 1.7, "along c": 2.6}, "electron_density_of_states_mass_mₑ": 1.7, "effective_density_of_conduction_states_at_300_K_per_cm3": 5.6e+19, "conduction_bottom_at": "Γ", "distance_to_the_next_conduction_band_eV": 0.12, "hole_mass_mₑ": 11, "hole_masses_by_direction_mₑ": {"in the ab plane": 10, "along c": 13}, "hole_density_of_states_mass_mₑ": 19, "effective_density_of_valence_states_at_300_K_per_cm3": 2.1e+21, "valence_top_at": "A", "distance_to_the_next_valence_band_eV": 0.0}, "ground_state": {"method": "r²SCAN", "program": "dft", "energy_above_hull_meV_per_atom": 10, "magnetic_order": "none"}, "notes_on_the_results": {"notes": ["Two bands meet at the valence top, to within 5 meV.", "The remaining notes are on the crystal's structure and ground state.", "The crystal lies 10 meV per atom above another structure of this formula, one built by analogy with a form of RbLuS₂O₈, in space group P2/c."]}, "run_times": {"this_property": ["r²SCAN single point with band energies, 2 runs (12 atoms, 48 k-points): 6 s (bands at 1 k-point) and 7 s (bands at 52 k-points) on 4 vCPUs (AMD EPYC).", "r²SCAN single point with band energies, 4 runs (12 atoms, 48 k-points): from 8 s (bands at 112 k-points) to 14 s (bands at 294 k-points) on 16 vCPUs (AMD EPYC), summing to 47 s.", "BoltzTraP2, band interpolation and Boltzmann transport (12 atoms, 10 bands, 418 irreducible k-points): 12 s on 4 vCPUs (AMD EPYC).", "Together these used 14 vCPU-minutes."]}}